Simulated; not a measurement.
{"formula": "CrAgAl2", "space_group": "P4/mmm", "property": "electric field gradients and quadrupole couplings", "method": {"name": "r²SCAN", "program": "dft", "known_error": "In our tests on 74 crystals, none a known magnet or with a U, 83 quadrupole couplings lay typically 10% from the measured ones, but small ones can be far off, and in four salts with nearly degenerate d orbitals Fe's Mössbauer splittings were mostly 1.6 to 3 times too large."}, "notes": ["The gradients are for atoms at rest. Vzz is the tensor's principal value of largest size. A coupling is the size of eQVzz/h, for the isotope's tabulated quadrupole moment Q (Stone, IAEA, INDC(NDS)-0833, 2021).", "The gradients are those of the magnetic state, whose order, uneven filling of the orbitals or slight distortion can give a site a gradient or an asymmetry that the structure's symmetry forbids. Where it makes a site's atoms differ, the largest is given. An NQR line leaves out the hyperfine field of that order, which would split it.", "The remaining notes are on the crystal's structure and ground state.", "r²SCAN puts the magnetic metals Cr, Fe and Co too low in energy beside many of their compounds, so one that has been made can seem unstable, most of all where that element is among its competing phases.", "r²SCAN can give a metal moments that are too large, or that the real one lacks, and can choose the wrong order."], "caution": "Some of these results are doubtful; see the notes after them.", "values": {"sites": {"Cr": {"Vzz_1e21_V_per_m2": 3.71, "asymmetry": 0.0, "isotope": "53Cr", "quadrupole_coupling_size_MHz": 13.5, "highest_NQR_line_MHz": 6.73}, "Ag": {"Vzz_1e21_V_per_m2": 0.96, "asymmetry": 0.0}, "Al": {"Vzz_1e21_V_per_m2": 0.73, "asymmetry": 0.0, "Vzz_axis": "along c", "isotope": "27Al", "quadrupole_coupling_size_MHz": 2.6, "highest_NQR_line_MHz": 0.78}}}, "structure": {"cell": {"a": 2.929, "c": 7.034}, "sites": [["Cr", "1a", 0, 0, 0], ["Ag", "1b", 0, 0, 0.5], ["Al", "2h", 0.5, 0.5, 0.2256]], "relaxed_in": "r²SCAN", "starting_structure": "a calculated one from the Alexandria database"}, "ground_state": {"method": "r²SCAN", "program": "dft", "energy_above_hull_meV_per_atom": 84, "magnetic_order": "antiferromagnetic"}, "notes_on_the_results": {"notes": ["By Löwdin's projections, Al's p orbital along the axis of Vzz holds 0.83 electrons, and the two across it 0.80 each on average. These counts move charge from anions to cations, so they compare only between sites with like neighbours, and to about 0.03 electron. In our tests an imbalance of under 0.2 electron followed the gradient poorly.", "At Cr and Ag, a coarser mesh of k-points may change the gradient by up to a quarter, or by 0.04 × 10²¹ V/m² where it is small."]}, "run_times": {"this_property": ["r²SCAN single point with electric field gradients, 2 runs (8 atoms, spin-polarised): 14 s (1,452 k-points) and 22 s (3,136 k-points) on 16 vCPUs (AMD EPYC).", "r²SCAN single point (8 atoms, 1,728 k-points, spin-polarised): 19 s on 16 vCPUs (AMD EPYC).", "Together these used 15 vCPU-minutes."]}}